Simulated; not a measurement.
{"formula": "CaAg2O4", "space_group": "I4_1/a", "property": "point defect", "of": {"defect": "O vacancy"}, "method": {"name": "DD-RSH-CAM supercell at one k-point, with the atoms held where r²SCAN left them after a search in PBEsol, and corrected for its size", "program": "VASP 6.6.1, with our DFT code for the band gap and the permittivities, and pydefect 0.10.1 for the correction", "known_error": "Seven anion vacancies' levels were 0.2 eV from measured ones on average."}, "notes": ["Charges from +2 to −2 were calculated, in a supercell of 70 atoms whose images lie 10.1 Å apart. There, at one mean-value k-point, away from Γ, VASP relaxed ten defect structures with PBEsol, and then, with r²SCAN, the best at each charge that the defect held. A relaxation stops, often at its first step in the second functional, once it is predicted to gain under 4 meV more in the first or 8 meV in the second, and that gain is counted. One that runs out of steps may have up to 50 meV left. The size correction (after Kumagai and Oba) uses a static permittivity of 10.5 to 13.5 by axis.", "In our tests on nine oxides of Zn, Cd or main-group metals, DD-RSH-CAM's gap was always wider than the measured one, by 0.7 eV on average. So this gap may be too wide, and levels may lie nearer one edge or both than is given.", "The remaining notes are on the crystal's structure and ground state.", "In our tests on oxides and fluorides of Cu or Ag that is beyond divalent, the gap in r²SCAN was typically 45 to 65% narrower than HSE06's, which may itself be too wide."], "caution": "Some of these results are doubtful; see the notes after them.", "structure": {"origin_choice": 2, "cell": {"a": 5.939, "c": 10.056}, "sites": [["Ag", "8c", 0, 0, 0], ["Ca", "4b", 0, 0.25, 0.625], ["O", "16f", 0.1488, 0.0456, 0.8233]], "relaxed_in": "r²SCAN", "starting_structure": "a calculated one from the Materials Project"}, "values": {"host_band_gap_eV": 2.97, "stable_charges": [2, 1, 0, -1], "transition_levels": [{"charges": "+2/+1", "above_valence_band_eV": 0.63, "below_conduction_band_eV": 2.34}, {"charges": "+1/0", "above_valence_band_eV": 1.85, "below_conduction_band_eV": 1.12}, {"charges": "0/-1", "above_valence_band_eV": 2.17, "below_conduction_band_eV": 0.79}]}, "ground_state": {"method": "r²SCAN", "program": "our DFT code", "energy_above_hull_meV_per_atom": 0, "magnetic_order": "none"}, "notes_on_the_results": {"notes": ["VASP then ran DD-RSH-CAM on five of the defect's structures and on the perfect cell, with the atoms held. Those are the states that were stable in r²SCAN or might become so, and the hybrid hasn't tested any other charge. The valence-band top is the perfect cell's highest level, moved by r²SCAN's step from its k-point to the true top, and the gap of 3.0 eV is DD-RSH-CAM's by our DFT code. DD-RSH-CAM's share of exact exchange falls from 100% at short range to 14% at long range, which is the inverse of the crystal's electronic permittivity, and is half way between at 0.3 Å.", "As the Fermi level rises through the gap, the defect's charge goes from +2 to +1, then 0, then −1. (+2/+1) lies 0.63 eV above the valence-band top and 2.34 eV below the conduction-band bottom. (+1/0) lies 1.85 eV above the valence-band top and 1.12 eV below the conduction-band bottom. (0/−1) lies 2.17 eV above the valence-band top and 0.79 eV below the conduction-band bottom.", "Counting from the valence-band top, the study from r²SCAN's energies, in HSE06's gap of 2.5 eV, has (+2/+1) at 0.72 eV; (+1/0) at 1.29 eV; (0/−1) at 2.28 eV. That puts (+2/+1) 1.76 eV, (+1/0) 1.19 eV and (0/−1) 0.20 eV below HSE06's conduction-band bottom.", "At a charge of +2, its 2 nearest Ag (at first 2.00 Å away) move by under 0.05 Å on average. At a charge of +1, with one unpaired electron and 67% of the atoms' spin on two O, its 2 nearest Ag (at first 2.00 Å away) move about 0.05 Å inwards. At a charge of 0, its 2 nearest Ag (at first 2.00 Å away) move about 0.15 Å inwards. At a charge of −1, with one unpaired electron and 80% of the atoms' spin on two Ag and five O, its 2 nearest Ag (at first 2.00 Å away) move about 0.2 Å inwards.", "At a charge of +2, DD-RSH-CAM leaves a force of 0.9 eV/Å, net of any in the perfect cell, on an atom, so that state might gain up to some tenths of an eV by relaxing.", "The remaining notes are on the crystal's structure and ground state.", "Learned potentials relaxed some other structures of this formula and put them higher, and DFT didn't calculate them, so one may still be lower."]}, "run_times": {"this_property": ["Our DFT code, r²SCAN DFPT permittivity and Born charges with their ground state (14 atoms, 128 k-points, further k-points of its own for the field's response): 43 s on 4 vCPUs (Intel Xeon 6975P-C).", "Our DFT code, RPA@r²SCAN dielectric matrix at one q-point with its ground state (14 atoms, 4 k-points, 740 empty bands, 150 eV screening cutoff): 21 s on 16 vCPUs (Intel Xeon).", "Our DFT code, DD-RSH-CAM single point (14 atoms, 5×5×5 k-mesh): 37 s on 16 vCPUs (AMD EPYC).", "Our DFT code, DD-RSH-CAM's screened stand-in single point with band energies (14 atoms, 5×5×5 k-mesh, bands at 2 k-points): 4.1 min on 16 vCPUs (Intel Xeon).", "Our DFT code, r²SCAN single point (14 atoms, 4×4×4 k-mesh): 6 s on 4 vCPUs (Intel Xeon Platinum 8488C).", "Our DFT code, HSE06 single point with band energies (14 atoms, 5×5×5 k-mesh, bands at 2 k-points): 89 s on 16 vCPUs (Intel Xeon).", "Our DFT code, r²SCAN single point with band energies (14 atoms, 5×5×5 k-mesh, bands at 4 k-points): 15 s on 4 vCPUs (Intel Xeon).", "Our DFT code, r²SCAN DFPT Γ-point phonons, permittivity and Born charges with their ground state (14 atoms, 128 k-points, further k-points of its own for the field's response): 41 s on 16 vCPUs (AMD EPYC).", "pydefect, finite-size charge corrections, 16 runs: 1 to 2 s each on 4 vCPUs (AMD EPYC), summing to 30 s.", "Its runs, timed or not, include those on the perfect crystal, and the semilocal search for the defect's structures."]}}